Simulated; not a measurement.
{"formula": "K3Cu2Br7", "space_group": "I4/mmm", "property": "plasma frequency and Fermi velocity", "method": {"name": "r²SCAN+U+rVV10 (U = 3 eV on Cu)", "program": "The DFT code and BoltzTraP2 26.3.1", "known_error": "In our tests on 28 metals, its plasma frequencies missed the measured ones by 13% in the median and were mostly too high, most of all in the magnets Fe and FeSn, at 1.7 and 2.6 times the measured."}, "notes": ["BoltzTraP2 interpolated the bands from 180 irreducible k-points. The sums over the Fermi surface are at 300 K, without spin–orbit coupling. The plasma frequency is Drude's, unscreened. All electrons are taken to have one mean free path λ, which isn't calculated. Correlations that make electrons heavier are left out."], "caution": "The crystal's structure or ground state is in some doubt; see the notes after the results.", "values": {"plasma_frequency_eV": 2.33, "rms_fermi_velocity_1e5_m_per_s": 5.27, "resistivity_times_mean_free_path_1e-16_ohm_m2": 48.4, "lowest_plasma_frequency_eV": 0.37, "highest_plasma_frequency_eV": 2.84, "resistivity_times_mean_free_path_along_best_axis_1e-16_ohm_m2": 32.6, "resistivity_times_mean_free_path_along_worst_axis_1e-16_ohm_m2": null}, "structure": {"cell": {"a": 5.085, "c": 25.925}, "sites": [["K", "2a", 0, 0, 0], ["K", "4e", 0, 0, 0.1792], ["Cu", "4e", 0, 0, 0.4013], ["Br", "2b", 0, 0, 0.5], ["Br", "4e", 0, 0, 0.3043], ["Br", "8g", 0, 0.5, 0.0933]], "relaxed_in": "r²SCAN+U+rVV10 (U = 3 eV on Cu)", "starting_structure": "a calculated one from the Alexandria database"}, "ground_state": {"method": "r²SCAN+U+rVV10", "program": "dft", "energy_above_hull_meV_per_atom": 36, "magnetic_order": "none"}, "notes_on_the_results": {"notes": ["The plasma frequency is 2.84 eV in the ab plane and 0.37 along c, with a root mean square of 2.33. On their own k-mesh, these sums have 0.21 states per eV and atom at the Fermi level.", "The resistivity times λ is 32.6 × 10⁻¹⁶ Ω m² in the ab plane and 1700 along c, with a harmonic mean of 48.4. A product of over 999 isn't given as a value, since it is only rough, and the k-mesh's noise can make it far too low.", "The remaining notes are on the crystal's structure and ground state.", "The crystal comes out as a metal with its U, which suits insulators: a U favours moments, and an order of charges or orbitals that would open a gap can be missed."]}, "run_times": {"this_property": ["r²SCAN+U+rVV10 single point with band energies, 5 runs (12 atoms, 256 k-points): from 10 s (bands at 30 k-points) to 33 s (bands at 320 k-points) on 16 vCPUs, summing to 97 s.", "BoltzTraP2, band interpolation and Boltzmann transport, 3 runs (12 atoms): from 3 s (4 bands, 30 irreducible k-points) to 4 s (6 bands, 180 irreducible k-points) on 4 vCPUs (AMD EPYC), summing to 10 s.", "Together these used 27 vCPU-minutes."]}}